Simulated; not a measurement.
{"formula": "Mg3CdTe4", "space_group": "P-43m", "property": "a dopant's or impurity's charge states, levels and formation energy", "of": {"defect": "Bi on Te's site"}, "series": ["Guests on Te's site in Mg3CdTe4 (P-43m)", "Bi on Te's site in different crystals"], "results": {"r²SCAN+rVV10": {"method": {"name": "r²SCAN+rVV10 supercell at one k-point, searched from several starting structures in PBEsol, corrected for its size, and set against HSE06's band edges, with the energies of the states that are stable or nearly so from a larger supercell of 96 atoms", "program": "VASP 6.6.1 for the supercells and the alignment of the band edges, and our DFT code for the host's permittivities, gap in HSE06 and competing phases, with our own scripts for the search, the relaxations and the size correction", "known_error": "As it's run here, 23 levels of single acceptors were 0.20 eV from measured ones on average, or 48% of their mean depth, and mostly too deep. It gave no value for 1 more, which may be the harder ones. The tests of the method as it's run here weren't blind: the calculation, and our rules for which values count, were refined after results on those cases had been seen, though nothing was fitted to them. With earlier builds and no larger supercell, a blind test missed our pass mark on 15 acceptors, whose depths were 0.20 eV from measured ones on average (75% of the mean depth), and mostly too large. Formation energies were checked only for 8 interstitial 3d metals in Si, and were 0.43 eV (16%) from measured ones on average, and mostly too low.", "formation_energies": "They are VASP's, all lowered by 0.04 eV, which is our DFT code's difference from it on single points at a charge of −1, each with its own elements. That is because VASP's PAW files here are lighter."}, "values": {"host_band_gap_in_HSE06_eV": 2.75, "stable_charges": [3, 2, 1, 0, -1], "transition_levels": [{"charges": "+3/+2", "above_valence_band_eV": 0.05, "below_conduction_band_eV": 2.7}, {"charges": "+2/+1", "above_valence_band_eV": 0.2, "below_conduction_band_eV": 2.55}, {"charges": "+1/0", "above_valence_band_eV": 0.59, "below_conduction_band_eV": 2.16}, {"charges": "0/-1", "above_valence_band_eV": 1.21, "below_conduction_band_eV": 1.55}], "formation_energy_with_fermi_level_at_valence_band_top_eV": {"+5": 1.35, "+4": 1.07, "+3": 0.82, "+2": 0.87, "+1": 1.07, "0": 1.67, "-1": 2.87}, "formation_energy_with_fermi_level_in_mid_gap_eV": 1.5, "growth_for_these_energies": {"favours_the_defect": "most", "chemical_potentials_from_elements_at_0_K_eV": {"Bi": 0.0, "Te": -1.03}, "in_equilibrium_with": ["elemental Bi", "elemental Cd", "solid CdTe from the Materials Project"]}, "unpaired_electrons": {"+3": 0, "+2": 1, "+1": 2, "0": 1, "-1": 0}}, "bader_charges": {"method": "Bader's partition of r²SCAN+rVV10's density in our DFT code, on VASP's structures and spins, in units of e. They are usually much smaller than formal charges.", "by_the_cell's_charge": {"+3": {"guest": -0.07, "atom_that_it_replaces": -1.36, "nearest_neighbours": [{"element": "Mg", "count": 3, "mean_charge": 1.58, "in_the_perfect_crystal": 1.6}, {"element": "Te", "count": 2, "mean_charge": -1.13, "in_the_perfect_crystal": -1.36}]}, "+2": {"guest": -0.53, "atom_that_it_replaces": -1.36, "nearest_neighbours": [{"element": "Mg", "count": 3, "mean_charge": 1.58, "in_the_perfect_crystal": 1.6}, {"element": "Te", "count": 1, "mean_charge": -1.12, "in_the_perfect_crystal": -1.36}]}, "+1": {"guest": -0.81, "atom_that_it_replaces": -1.36, "nearest_neighbours": [{"element": "Mg", "count": 3, "mean_charge": 1.58, "in_the_perfect_crystal": 1.6}, {"element": "Cd", "count": 1, "mean_charge": 0.55, "in_the_perfect_crystal": 0.62}]}, "0": {"guest": -1.16, "atom_that_it_replaces": -1.36, "nearest_neighbours": [{"element": "Mg", "count": 3, "mean_charge": 1.57, "in_the_perfect_crystal": 1.6}, {"element": "Cd", "count": 1, "mean_charge": 0.51, "in_the_perfect_crystal": 0.62}]}, "−1": {"guest": -1.63, "atom_that_it_replaces": -1.36, "nearest_neighbours": [{"element": "Mg", "count": 3, "mean_charge": 1.57, "in_the_perfect_crystal": 1.6}, {"element": "Cd", "count": 1, "mean_charge": 0.48, "in_the_perfect_crystal": 0.62}]}}}, "second_code": {"method": "Our DFT code repeated the stable states in r²SCAN+rVV10 as single points on VASP's structures and spins, with its own PAW files and its own energies of the elements. It then searched each for a lower electronic state, with the spin free and the atoms held. The structures, the band edges, any change in a larger supercell and any hydrogen-like estimate are taken from the first calculation, so those aren't checked.", "levels_above_valence_band": {"(+3/+2)": {"VASP_eV": 0.05, "dft_eV": 0.07, "difference_as_percent_of_the_gap": 0.7}, "(+2/+1)": {"VASP_eV": 0.2, "dft_eV": 0.22, "difference_as_percent_of_the_gap": 0.6}, "(+1/0)": {"VASP_eV": 0.59, "dft_eV": 0.59, "difference_as_percent_of_the_gap": 0.0}, "(0/−1)": {"VASP_eV": 1.21, "dft_eV": 1.2, "difference_as_percent_of_the_gap": -0.1}}, "formation_energy_from_the_elements_in_mid_gap": {"VASP_eV": 2.56, "dft_eV": 2.53, "difference_as_percent": -1.4}, "search_by_charge": {"+3": "It found no state more than 0.05 eV lower.", "+2": "It found no state more than 0.05 eV lower.", "+1": "It found no state more than 0.05 eV lower.", "0": "It found no state more than 0.05 eV lower.", "−1": "It found no state more than 0.05 eV lower."}}, "g0w0": {"method": "Our DFT code ran G₀W₀ from r²SCAN, without spin–orbit coupling, on the host's own cell, with a k-mesh of 3×3×3, and on the defect's closed shells, with the supercell's 48 sites and one k-point. A closed shell's quasiparticle gives the level with the atoms held, and our own code corrects that for the cell's size, taking its charge as a point. VASP's energy of the relaxation that follows is added where an electron leaves, and subtracted where one arrives. A level that takes several electrons at once is the mean of its steps. These levels weren't converged in the cell's size or checked against measurements, and a d or f level can depend strongly on the functional from which G₀W₀ starts.", "host's_gap_eV": 3.29, "levels": {"(+3/+2)": {"r²SCAN+rVV10's_level_as_percent_of_HSE06's_gap": 2, "G₀W₀'s_level_above_its_valence_band_eV": 0.4, "as_percent_of_its_gap": 12, "steps": [{"from_charge": 3, "to_charge": 2, "G₀W₀'s_level_with_the_atoms_held_eV": 1.62, "r²SCAN+rVV10's_relaxation_energy_eV": 1.22, "change_in_a_larger_supercell_eV": 0.01}]}, "(0/−1)": {"r²SCAN+rVV10's_level_as_percent_of_HSE06's_gap": 44, "G₀W₀'s_level_above_its_valence_band_eV": 1.47, "as_percent_of_its_gap": 45, "steps": [{"from_charge": -1, "to_charge": 0, "G₀W₀'s_level_with_the_atoms_held_eV": 1.11, "r²SCAN+rVV10's_relaxation_energy_eV": 0.36, "change_in_a_larger_supercell_eV": 0.01}]}}}}, "HSE06": {"method": {"name": "HSE06 supercell at one k-point, with the atoms relaxed from where r²SCAN+rVV10 left them after a search in PBEsol, and corrected for its size, with r²SCAN+rVV10's changes of energy in a larger supercell of 96 atoms", "program": "Our DFT code, after the semilocal runs in VASP 6.6.1, with our own scripts for the search, the relaxations and the size correction", "known_error": "As it's run here, 22 levels of single acceptors were 0.12 eV from measured ones on average, or 29% of their mean depth. It gave no value for 2 more, which may be the harder ones. The tests of the method as it's run here weren't blind: the calculation, and our rules for which values count, were refined after results on those cases had been seen, though nothing was fitted to them."}, "values": {"host_band_gap_eV": 2.75, "stable_charges": [3, 2, 1, 0, -1], "transition_levels": [{"charges": "+3/+2", "above_valence_band_eV": 0.14, "below_conduction_band_eV": 2.61}, {"charges": "+2/+1", "above_valence_band_eV": 0.39, "below_conduction_band_eV": 2.37}, {"charges": "+1/0", "above_valence_band_eV": 0.54, "below_conduction_band_eV": 2.21}, {"charges": "0/-1", "above_valence_band_eV": 1.13, "below_conduction_band_eV": 1.62}], "capture_of_a_carrier": {"charge_before": 0, "captures": "electron", "zero_phonon_line_eV": 1.62, "relaxation_energy_eV": 0.46, "mean_phonon_energy_meV": 25, "huang_rhys_factor": 18.6, "classical_barrier_to_nonradiative_capture_eV": 0.73, "emission_peak_if_radiative_eV": 1.16, "emission_width_at_300_K_eV": 0.38}}}, "DD-RSH-CAM": {"method": {"name": "DD-RSH-CAM supercell at one k-point, with the atoms relaxed from where r²SCAN+rVV10 left them after a search in PBEsol, and corrected for its size, with r²SCAN+rVV10's changes of energy in a larger supercell of 96 atoms", "program": "Our DFT code, after the semilocal runs in VASP 6.6.1, with our own scripts for the search, the relaxations and the size correction", "known_error": "As it's run here, 20 levels of single acceptors were 0.53 eV from measured ones on average, or 122% of their mean depth, and mostly too deep. We count that as a miss. It gave no value for 4 more, which may be the harder ones. The tests of the method as it's run here weren't blind: the calculation, and our rules for which values count, were refined after results on those cases had been seen, though nothing was fitted to them."}, "values": {"host_band_gap_eV": 3.36, "stable_charges": [3, 2, 1, 0, -1], "transition_levels": [{"charges": "+3/+2", "above_valence_band_eV": 0.41, "below_conduction_band_eV": 2.94}, {"charges": "+2/+1", "above_valence_band_eV": 0.66, "below_conduction_band_eV": 2.7}, {"charges": "+1/0", "above_valence_band_eV": 0.84, "below_conduction_band_eV": 2.51}, {"charges": "0/-1", "above_valence_band_eV": 1.43, "below_conduction_band_eV": 1.93}], "capture_of_a_carrier": {"charge_before": 0, "captures": "electron", "zero_phonon_line_eV": 1.93, "relaxation_energy_eV": 0.48, "mean_phonon_energy_meV": 25, "huang_rhys_factor": 19.3, "classical_barrier_to_nonradiative_capture_eV": 1.08, "emission_peak_if_radiative_eV": 1.44, "emission_width_at_300_K_eV": 0.39}}}}, "formation_energy_from_the_elements_in_mid_gap": {"about": "The guest comes from its element at 0 K, and any atom that it replaces returns to its own, so no compound limits their chemical potentials. The Fermi level is in the middle of HSE06's gap, and each method has its own lowest charge there. The elements have r²SCAN's structures and magnetic orders in each method, but for weak moments and moves worth under 0.05 eV, and any change that r²SCAN found in a larger supercell is added in each. Unless it's noted otherwise, the r²SCAN and rev-vdW-DF2 values are VASP's, shifted by our DFT code's difference from it on single points in r²SCAN. The HSE06 value comes from the same code and supercells as its levels, with no dispersion forces. The rev-vdW-DF2 value comes from single points in VASP on r²SCAN's structures and spins, at each charge within 0.5 eV of the lowest in r²SCAN. HSE06's and rev-vdW-DF2's formation energies haven't been checked against measurements.", "r²SCAN+rVV10": {"program": "VASP, shifted towards our DFT code", "charge": -1, "energy_eV": 2.53}, "HSE06": {"program": "our DFT code", "charge": -1, "energy_eV": 2.51, "by_charge_with_fermi_level_at_valence_band_top_eV": {"+3": 1.68, "+2": 1.83, "+1": 2.21, "0": 2.75, "−1": 3.88}}, "rev-vdW-DF2": {"program": "VASP, shifted towards our DFT code", "charge": -1, "energy_eV": 2.3}, "agreement": {"on_the_sign": "they agree", "spread_eV": 0.23, "spread_as_percent_of_the_mean_size": 9}}, "explaining_quantities": {"about": "These are for the first supercell, and the charges that came out stable, except those whose energy is only an estimate. Each functional relaxes from the last one's structure, and stops once it's predicted to gain under 8 meV more (16 in r²SCAN, after its first step), so distances may be a few hundredths of an Å off its own minimum, or still the last one's. One k-point can split bonds that should be equal, by as much as 6% for a soft centre in a narrow gap, and so a splitting of that size doesn't show a real distortion. A guest's move off its site may be false too. Orbitals are Kohn–Sham ones at the supercell's one k-point, which misses the band edges, and count from that functional's own valence-band top with no correction for the cell's charge, so they aren't transition levels. The nearest atoms needn't all be bonded.", "host_band_edges_on_r²SCAN+rVV10's_structure_with_the_mean_potentials_aligned": {"r²SCAN+rVV10": {"valence_band_top_eV": 0.0, "conduction_band_bottom_eV": 2.4}, "HSE06": {"valence_band_top_eV": -0.29, "conduction_band_bottom_eV": 2.46}}, "host_static_permittivity_in_r²SCAN_principal_values": [7.9, 7.9, 7.9], "r²SCAN+rVV10": {"moments_and_shares": "within VASP's atomic spheres", "nearest_atoms_of_the_replaced_atom_Å": {"Mg": [2.78, 2.79, 2.79], "Cd": [2.83]}, "by_charge": {"+3": {"nearest_atoms_Å": {"Te": [3.03, 3.04], "Mg": [3.06, 3.37, 3.61]}, "guest_off_its_site_Å": 1.51, "largest_move_of_a_host_atom_Å": 1.17, "the_cell's_moment_μB": 0, "highest_filled_orbital": {"eV": 0.24, "percent_on_the_guest": 62}, "lowest_empty_orbital": {"eV": 1.57, "percent_on_the_guest": 57}}, "+2": {"nearest_atoms_Å": {"Mg": [2.95, 2.97, 3.12], "Te": [3.04]}, "guest_off_its_site_Å": 0.99, "largest_move_of_a_host_atom_Å": 0.65, "the_cell's_moment_μB": 1, "moment_on_the_guest_μB": 0.46, "highest_filled_orbital": {"eV": 0.21, "percent_on_the_guest": 56}, "lowest_empty_orbital": {"eV": 0.9, "percent_on_the_guest": 69}}, "+1": {"no_atom_moved_in_this_functional": true, "nearest_atoms_Å": {"Mg": [2.89, 2.93, 3.13], "Cd": [3.07]}, "guest_off_its_site_Å": 0.15, "largest_move_of_a_host_atom_Å": 0.26, "the_cell's_moment_μB": 2, "moment_on_the_guest_μB": 0.86, "highest_filled_orbital": {"eV": 0.02, "percent_on_the_guest": 55}, "lowest_empty_orbital": {"eV": 0.6, "percent_on_the_guest": 57}}, "0": {"no_atom_moved_in_this_functional": true, "nearest_atoms_Å": {"Mg": [2.81, 2.88, 2.97], "Cd": [2.82]}, "guest_off_its_site_Å": 0.17, "largest_move_of_a_host_atom_Å": 0.19, "the_cell's_moment_μB": 1, "moment_on_the_guest_μB": 0.44, "highest_filled_orbital": {"eV": 0.3, "percent_on_the_guest": 50}, "lowest_empty_orbital": {"eV": 0.9, "percent_on_the_guest": 67}}, "-1": {"no_atom_moved_in_this_functional": true, "nearest_atoms_Å": {"Mg": [2.76, 2.76, 2.76], "Cd": [2.79]}, "guest_off_its_site_Å": 0.12, "largest_move_of_a_host_atom_Å": 0.17, "the_cell's_moment_μB": 0, "highest_filled_orbital": {"eV": 0.67, "percent_on_the_guest": 63}, "lowest_empty_orbital": {"eV": 3.22, "percent_on_the_guest": 1}}}}, "HSE06": {"moments_and_shares": "Hirshfeld's and Voronoi's, in our DFT code", "nearest_atoms_of_the_replaced_atom_Å": {"Mg": [2.78, 2.79, 2.79], "Cd": [2.83]}, "by_charge": {"+3": {"nearest_atoms_Å": {"Te": [2.95, 2.98], "Mg": [3.06, 3.38, 3.62]}, "guest_off_its_site_Å": 1.53, "largest_move_of_a_host_atom_Å": 1.16, "the_cell's_moment_μB": 0, "highest_filled_orbital": {"eV": 0.28, "percent_on_the_guest": 46}, "lowest_empty_orbital": {"eV": 2.16, "percent_on_the_guest": 37}}, "+2": {"nearest_atoms_Å": {"Mg": [2.94, 2.96, 3.16], "Te": [2.96]}, "guest_off_its_site_Å": 1.02, "largest_move_of_a_host_atom_Å": 0.69, "the_cell's_moment_μB": 1, "moment_on_the_guest_μB": 0.62, "highest_filled_orbital": {"eV": 0.25, "percent_on_the_guest": 40}, "lowest_empty_orbital": {"eV": 1.38, "percent_on_the_guest": 52}}, "+1": {"nearest_atoms_Å": {"Mg": [2.91, 2.96, 3.18], "Cd": [3.16]}, "guest_off_its_site_Å": 0.18, "largest_move_of_a_host_atom_Å": 0.3, "the_cell's_moment_μB": 2, "moment_on_the_guest_μB": 1.18, "highest_filled_orbital": {"eV": 0.07, "percent_on_the_guest": 40}, "lowest_empty_orbital": {"eV": 1.13, "percent_on_the_guest": 47}}, "0": {"nearest_atoms_Å": {"Cd": [2.82], "Mg": [2.82, 2.89, 3.0]}, "guest_off_its_site_Å": 0.18, "largest_move_of_a_host_atom_Å": 0.2, "the_cell's_moment_μB": 1, "moment_on_the_guest_μB": 0.59, "highest_filled_orbital": {"eV": 0.35, "percent_on_the_guest": 37}, "lowest_empty_orbital": {"eV": 1.36, "percent_on_the_guest": 49}}, "-1": {"no_atom_moved_in_this_functional": true, "nearest_atoms_Å": {"Mg": [2.76, 2.76, 2.76], "Cd": [2.79]}, "guest_off_its_site_Å": 0.12, "largest_move_of_a_host_atom_Å": 0.17, "the_cell's_moment_μB": 0, "highest_filled_orbital": {"eV": 0.67, "percent_on_the_guest": 40}, "lowest_empty_orbital": {"eV": 3.67, "percent_on_the_guest": 1}}}}, "DD-RSH-CAM": {"moments_and_shares": "Hirshfeld's and Voronoi's, in our DFT code", "nearest_atoms_of_the_replaced_atom_Å": {"Mg": [2.78, 2.78, 2.78], "Cd": [2.84]}, "by_charge": {"+3": {"nearest_atoms_Å": {"Te": [2.94, 2.97], "Mg": [3.06, 3.39, 3.62]}, "guest_off_its_site_Å": 1.52, "largest_move_of_a_host_atom_Å": 1.16, "the_cell's_moment_μB": 0, "highest_filled_orbital": {"eV": 0.31, "percent_on_the_guest": 47}, "lowest_empty_orbital": {"eV": 2.69, "percent_on_the_guest": 36}}, "+2": {"nearest_atoms_Å": {"Mg": [2.95, 2.97, 3.16], "Te": [2.95]}, "guest_off_its_site_Å": 1.02, "largest_move_of_a_host_atom_Å": 0.69, "the_cell's_moment_μB": 1, "moment_on_the_guest_μB": 0.63, "highest_filled_orbital": {"eV": 0.29, "percent_on_the_guest": 41}, "lowest_empty_orbital": {"eV": 1.91, "percent_on_the_guest": 52}}, "+1": {"nearest_atoms_Å": {"Mg": [2.92, 2.96, 3.19], "Cd": [3.19]}, "guest_off_its_site_Å": 0.18, "largest_move_of_a_host_atom_Å": 0.31, "the_cell's_moment_μB": 2, "moment_on_the_guest_μB": 1.21, "highest_filled_orbital": {"eV": 0.12, "percent_on_the_guest": 42}, "lowest_empty_orbital": {"eV": 1.68, "percent_on_the_guest": 49}}, "0": {"nearest_atoms_Å": {"Mg": [2.83, 2.9, 3.0], "Cd": [2.84]}, "guest_off_its_site_Å": 0.18, "largest_move_of_a_host_atom_Å": 0.2, "the_cell's_moment_μB": 1, "moment_on_the_guest_μB": 0.6, "highest_filled_orbital": {"eV": 0.41, "percent_on_the_guest": 39}, "lowest_empty_orbital": {"eV": 1.9, "percent_on_the_guest": 49}}, "-1": {"nearest_atoms_Å": {"Mg": [2.75, 2.75, 2.75], "Cd": [2.77]}, "guest_off_its_site_Å": 0.12, "largest_move_of_a_host_atom_Å": 0.18, "the_cell's_moment_μB": 0, "highest_filled_orbital": {"eV": 0.69, "percent_on_the_guest": 39}, "lowest_empty_orbital": {"eV": 4.32, "percent_on_the_guest": 1}}}}}, "structure": {"host": {"relaxed_in": "r²SCAN+rVV10", "relaxed_by": "our DFT code", "cell": {"a": 6.458}, "sites": [["Mg", "3c", 0, 0.5, 0.5], ["Cd", "1a", 0, 0, 0], ["Te", "4e", 0.2529, 0.2529, 0.2529]], "starting_structure": "an ordered model of a disordered alloy, made by putting other elements into a structure from the Materials Project or the Crystallography Open Database and relaxing it with the learned potential PET-OMat"}, "defect_in_r²SCAN+rVV10": {"supercell_vectors_Å": [[6.458, -6.458, 6.458], [6.458, -6.458, -6.458], [6.458, 12.917, 0.0]], "the_16_nearest_atoms_from_the_guest_by_charge_Å": {"+3": [["Te", 2.56, 1.53, -0.49], ["Te", -0.34, 1.65, 2.53], ["Mg", 1.14, -2.6, 1.15], ["Mg", -2.84, 0.92, 1.55], ["Mg", 1.78, 0.81, -3.04], ["Mg", 1.22, 3.54, 1.06], ["Te", 2.95, -1.38, 2.81], ["Te", -0.51, 1.9, -3.92], ["Cd", -1.95, 3.41, -2.03], ["Te", -3.93, 1.98, -0.65], ["Mg", 1.28, 0.16, 4.35], ["Mg", 4.49, 0.14, 1.12], ["Cd", -2.58, -3.21, -2.65], ["Te", -3.89, -1.28, 2.69], ["Te", -0.51, -4.4, 2.5], ["Te", 2.5, -4.44, -0.54]], "+2": [["Mg", 1.26, -2.3, 1.34], ["Mg", -2.37, 1.24, 1.29], ["Te", 2.15, 2.14, -0.22], ["Mg", 1.15, 1.2, -2.63], ["Te", -0.64, 2.61, 2.96], ["Te", 2.68, -0.63, 3.0], ["Cd", -2.66, -2.61, -2.45], ["Mg", 0.92, 4.19, 1.32], ["Mg", 4.22, 0.88, 1.29], ["Te", 2.62, -0.73, -3.78], ["Te", 2.54, -3.93, -0.44], ["Mg", 0.99, 0.97, 4.51], ["Te", -0.62, -3.83, 2.69], ["Te", -0.75, 2.68, -3.82], ["Te", -3.99, 2.56, -0.45], ["Te", -3.86, -0.6, 2.73]], "+1": [["Mg", -1.79, 1.73, 1.47], ["Mg", 1.86, -1.77, 1.43], ["Cd", -1.69, -1.75, -1.87], ["Mg", 1.85, 1.67, -1.89], ["Te", 0.07, 3.14, 3.0], ["Te", 0.06, -3.23, 2.98], ["Te", -3.24, -0.03, 3.05], ["Te", 3.27, -0.01, 3.03], ["Te", 3.28, 3.18, -0.1], ["Te", -3.22, -3.28, -0.1], ["Te", 0.06, 3.16, -3.37], ["Te", -3.31, 3.27, -0.21], ["Te", -3.22, 0.03, -3.4], ["Te", 0.09, -3.28, -3.39], ["Te", 3.35, -3.37, -0.2], ["Te", 3.31, -0.07, -3.43]], "0": [["Mg", -1.65, 1.65, 1.57], ["Cd", -1.51, -1.56, -1.79], ["Mg", 1.89, -1.61, 1.45], ["Mg", 1.84, 1.5, -1.78], ["Te", 0.12, -3.2, 2.98], ["Te", 0.13, 3.19, 3.08], ["Te", -3.24, -0.02, 3.11], ["Te", -3.22, 3.18, -0.15], ["Te", 0.12, 3.08, -3.33], ["Te", -3.17, -3.26, -0.17], ["Te", 3.31, 3.16, -0.11], ["Te", 3.38, 0.0, 3.13], ["Te", 3.35, -3.32, -0.15], ["Te", -3.23, -0.02, -3.45], ["Te", 0.06, -3.31, -3.42], ["Te", 3.35, -0.08, -3.44]], "-1": [["Mg", 1.52, -1.72, 1.53], ["Mg", 1.52, 1.52, -1.73], ["Mg", -1.72, 1.53, 1.53], ["Cd", -1.6, -1.61, -1.62], ["Te", 3.14, 3.14, -0.1], ["Te", 3.14, -0.08, 3.15], ["Te", -0.08, 3.15, 3.15], ["Te", 3.14, -3.35, -0.06], ["Te", -3.37, 3.13, -0.06], ["Te", 3.15, -0.06, -3.37], ["Te", -3.37, -0.06, 3.15], ["Te", -0.06, 3.14, -3.39], ["Te", -0.06, -3.39, 3.15], ["Te", -3.34, -0.11, -3.35], ["Te", -3.35, -3.35, -0.1], ["Te", -0.1, -3.35, -3.36]]}}}, "notes": {"on all the methods": ["Charges from +5 to −1 were calculated, in a supercell of 48 atoms whose images lie 11.2 Å apart. There, at one mean-value k-point, away from Γ, VASP relaxed 110 defect structures with PBEsol, and then, with r²SCAN+rVV10, the best at each charge that the defect held. A relaxation stops, often at its first step in the second functional, once it is predicted to gain under 4 meV more in the first or 8 meV in the second (16 after its first step), and that gain is counted. One that runs out of steps may have up to 50 meV left. The size correction (after Kumagai and Oba) uses a static permittivity of 7.9. Of the structures in PBEsol, 56 began from random distortions, at charges of +4, +3, +2, +1, 0 and −1. Where PBEsol left other forms near the best there, the lowest few were relaxed in r²SCAN+rVV10 too. Last, 16 in PBEsol began from the best structure of a nearby charge. That stage found no clearly lower state that is counted. Since the first supercell's size can decide between close structures, three more of them, at a charge of +3, were relaxed in r²SCAN+rVV10 in a larger one too. No clearly lower state came of that.", "Only the nearest neighbours are listed, so longer bonds may be left out.", "Every value leaves out spin–orbit coupling, which in r²SCAN+rVV10 narrows the host's gap by 0.26 eV (11%).", "The host was relaxed with its symmetry kept. On a coarser k-mesh that both codes took, VASP's gap with the supercell's PAW files differs from our DFT code's in HSE06 by −0.081 eV (−3.0%), and in DD-RSH-CAM by −0.085 eV (−2.5%). The conduction-band bottom is set by our DFT code's gap, so depths below it from VASP's cells would change by as much against VASP's own.", "DD-RSH-CAM's share of exact exchange comes from the electronic permittivity in r²SCAN, and wasn't made self-consistent. Fitted to the screening in the random-phase approximation on r²SCAN's bands, its inverse range is 1.11 Å⁻¹.", "The search can still miss a lower structure. In 91 settled defects of a random sample, twelve further random starting structures at each charge that they held lowered the least energy at some Fermi level by over 0.1 eV in 11, in r²SCAN's first supercell. The median of those falls was 0.4 eV (17% of the gap), and the largest 1.9 eV. Counting unstable charges too, 27 of 424 states fell by over 0.1 eV. This record's values include no such further random structures.", "To scale any error here, 0.1 eV is 3.6% of this crystal's gap in HSE06. The tests and other runs of ours that the methods' notes cite mostly used earlier builds of the programs."], "on r²SCAN+rVV10": ["Aligned by the mean electrostatic potential, HSE06's valence-band top lies 0.29 eV below r²SCAN+rVV10's, and its conduction-band bottom 0.06 eV above r²SCAN+rVV10's, whose gap is 2.40 eV with the supercell's settings. Unless it is said below, a deep level stays put while those edges move, so its depth changes by that edge's shift.", "With r²SCAN+rVV10, VASP also relaxed the states that are stable or nearly so in a larger supercell, of 96 atoms whose images lie 15.8 Å apart, and corrected them likewise. That changed their energies by +0.03 eV at +4, +0.06 eV at +3, +0.07 eV at +2, 0.00 eV at +1, 0.00 eV at 0 and 0.00 eV at −1. The results include those changes, while the structures and the relaxation that follows a capture are the first cell's. Any other charge takes the change of the nearest one that was repeated. Counting from the valence-band top, the first cell alone gave (+3/+2) at 0.04 eV; (+2/+1) at 0.28 eV; (+1/0) at 0.60 eV; (0/−1) at 1.20 eV.", "At a charge of −1, it has 3 Mg at 2.76 Å and 1 Cd at 2.79 Å, where Te had 3 Mg at 2.79 Å and 1 Cd at 2.83 Å. At a charge of 0, with one unpaired electron and 71% of the atoms' spin on one Bi, it has 3 Mg at 2.81 to 2.97 Å and 1 Cd at 2.82 Å, where Te had 3 Mg at 2.79 Å and 1 Cd at 2.83 Å. At a charge of +1, with two unpaired electrons and 68% of the atoms' spin on one Bi, it has 3 Mg at 2.89 to 3.13 Å and 1 Cd at 3.07 Å, where Te had 3 Mg at 2.79 Å and 1 Cd at 2.83 Å. At a charge of +2, with one unpaired electron and 75% of the atoms' spin on one Bi, it has 3 Mg at 2.95 to 3.12 Å and 1 Te at 3.04 Å, where Te had 3 Mg at 2.79 Å and 1 Cd at 2.83 Å (of which 1 Cd is now 4.46 Å away), and lies 1.0 Å off the site. At a charge of +3, it has 2 Te at 3.04 Å and 3 Mg at 3.06 to 3.61 Å, where Te had 3 Mg at 2.79 Å and 1 Cd at 2.83 Å (of which 1 Cd is now 4.90 Å away), and lies 1.5 Å off the site, and 2 Mg atoms have moved 1.1 to 1.2 Å away from the defect's site.", "At a charge of +5 it or the atoms near it can rearrange, but the best such structure that was found misses being stable by 0.53 eV where it comes nearest: it has 3 Te at 2.94 Å, where Te had 3 Mg at 2.79 Å and 1 Cd at 2.83 Å (of which 3 Mg are now 3.85 to 4.03 Å away and 1 Cd is now 5.46 Å away), and lies 2.0 Å off the site, and one Mg atom has moved 1.6 Å away from the defect's site.", "These energies put the crystal 1 meV per atom above its competing phases of other formulas, which is within the functional's error, so it is taken as level with them, which narrows the chemical potentials' range or fixes them.", "Of that relaxation, 0.09 eV is the correction for the cell's size, mostly for the ions' polarisation beyond it. The motion and its forces are only those within the cell. By the forces that set off that motion, the phonons' mean energy is 24 meV, and so the Huang–Rhys factor is 16. That makes the band 0.23 eV wide at half its height in the cold, and 0.35 eV at 300 K. The two states' parabolas cross 0.85 eV up, which is the classical barrier to capture without light. Any error in HSE06's gap passes into these energies. Stiff modes rule the phonons' mean energy, so the Huang–Rhys factor is a lower bound. In our tests of an earlier version of this method in GaN, emission peaks were 0.15 to 0.9 eV too low, or 4 to 26% of its gap.", "Spin–orbit coupling is left out, and could move a level in the 6p shell of Bi by half an eV or more, though hardly one in its 6s shell. That near the valence-band top, and at so high a charge, (+3/+2) and (+2/+1) may not lie in the gap at all, given the error of the correction for the cell's size.", "At a charge of +4, where it isn't stable, the last carriers may be the band's own, which only so small a cell holds near the defect. The size correction reaches 4.0 eV in the first supercell, so the energy at a charge of +5 and +4 is less sure. The level (+3/+2) lies inside r²SCAN's own valence band, and would leave the gap if it moved with that edge to HSE06's. The level (+2/+1) lies inside r²SCAN's own valence band, and would leave the gap if it moved with that edge to HSE06's. The charge +2 is stable by only 0.08 eV, which is within this method's error, so it may not be stable at all. HSE06 often makes so wide a gap too narrow, by a few tenths of an eV or, in the widest, by over 2 eV, so levels may lie further from one edge or both than is given, and one just inside the true gap may be missed. The edges' error also passes into the formation energies of charged states, and of those with a shallow or localised carrier.", "The chemical potentials rest on energies at 0 K in r²SCAN+rVV10, by our DFT code, of the elements, the host and any competing phases, each relaxed within its symmetry and searched for lower magnetic states in small cells. Those phases were picked from lists of known and predicted crystals by earlier calculations and learned potentials' estimates, so one may have been missed. Unmeasured cells that seem to be only the host with a little of the guest weren't counted."], "on HSE06": ["Our DFT code then relaxed the perfect cell and eight of the defect's structures in HSE06, on the same lattice but without dispersion forces. The perfect cell's atoms hardly moved. The valence-band top and the gap of 2.75 eV are HSE06's by our DFT code for the crystal's own cell, whose atoms were relaxed likewise, but on a k-mesh and with its symmetry kept. That hardly changed the gap.", "At each structure's end our DFT code searched for a lower electronic state, with the net spin free. The atoms were held in that search, so it can miss a state that is lower only once they have moved. For the states that count it found none more than 0.03 eV lower.", "With r²SCAN+rVV10, VASP also relaxed the states that are stable or nearly so in a larger supercell, of 96 atoms whose images lie 15.8 Å apart, and corrected them likewise. That changed their energies by +0.03 eV at +4, +0.06 eV at +3, +0.07 eV at +2, 0.00 eV at +1, 0.00 eV at 0 and 0.00 eV at −1. HSE06 wasn't run in that cell, and its energies at those charges are given the same changes. Any other charge takes the change of the nearest one that was repeated.", "As the Fermi level rises through the gap, the defect's charge goes from +3 to +2, then +1, then 0, then −1. (+3/+2) lies 0.14 eV above the valence-band top and 2.61 eV below the conduction-band bottom. (+2/+1) lies 0.39 eV above the valence-band top and 2.37 eV below the conduction-band bottom. (+1/0) lies 0.54 eV above the valence-band top and 2.21 eV below the conduction-band bottom. (0/−1) lies 1.13 eV above the valence-band top and 1.62 eV below the conduction-band bottom.", "Counting from the valence-band top, the study from r²SCAN+rVV10's energies, in the same gap, has (+3/+2) at 0.05 eV; (+2/+1) at 0.20 eV; (+1/0) at 0.60 eV; (0/−1) at 1.20 eV.", "At a charge of −1, it has 3 Mg at 2.76 Å and 1 Cd at 2.79 Å, where Te had 3 Mg at 2.79 Å and 1 Cd at 2.83 Å. At a charge of 0, with one unpaired electron and 59% of the atoms' spin on one Bi, it has 3 Mg at 2.82 to 3.00 Å and 1 Cd at 2.82 Å, where Te had 3 Mg at 2.79 Å and 1 Cd at 2.83 Å. At a charge of +1, with two unpaired electrons and 59% of the atoms' spin on one Bi, it has 3 Mg at 2.91 to 3.18 Å and 1 Cd at 3.16 Å, where Te had 3 Mg at 2.79 Å and 1 Cd at 2.83 Å. At a charge of +2, with one unpaired electron and 62% of the atoms' spin on one Bi, it has 3 Mg at 2.94 to 3.16 Å and 1 Te at 2.96 Å, where Te had 3 Mg at 2.79 Å and 1 Cd at 2.83 Å (of which 1 Cd is now 4.51 Å away), and lies 1.0 Å off the site. At a charge of +3, it has 2 Te at 2.97 Å and 2 Mg at 3.06 to 3.38 Å, where Te had 3 Mg at 2.79 Å and 1 Cd at 2.83 Å (of which 1 Mg is now 3.62 Å away and 1 Cd is now 4.93 Å away), and lies 1.5 Å off the site, and 2 Mg atoms have moved 1.1 to 1.2 Å away from the defect's site.", "At a charge of +5 it can rearrange, but the best such structure that was found misses being stable by 0.54 eV where it comes nearest: it has 3 Te at 2.90 Å, where Te had 3 Mg at 2.79 Å and 1 Cd at 2.83 Å (of which 3 Mg are now 3.85 to 4.01 Å away and 1 Cd is now 5.45 Å away), and lies 2.0 Å off the site, and one Mg atom has moved 1.6 Å away from the defect's site.", "The defect's own relaxation in HSE06 gained 0.02 eV at +5, 0.05 eV at +4, 0.04 eV at +3, 0.03 eV at +2, 0.03 eV at +1, 0.00 eV at 0 and 0.00 eV at −1.", "At a charge of 0 the defect can capture an electron from the conduction-band bottom, which frees 1.62 eV. The atoms then move, by 5.4 amu^½ Å in mass-weighted distance, and give 0.46 eV to phonons, so the emission peaks at 1.16 eV. Of that relaxation, 0.09 eV is the correction for the cell's size, mostly for the ions' polarisation beyond it. The motion and its forces are only those within the cell. By the forces that set off that motion, the phonons' mean energy is 25 meV, and so the Huang–Rhys factor is 19. That makes the band 0.25 eV wide at half its height in the cold, and 0.38 eV at 300 K. The two states' parabolas cross 0.73 eV up, which is the classical barrier to capture without light. Any error in HSE06's gap passes into these energies. Stiff modes rule the phonons' mean energy, so the Huang–Rhys factor is a lower bound. This hybrid's light, as it's calculated here, wasn't checked against measurement.", "Spin–orbit coupling is left out, and could move a level in the 6p shell of Bi by half an eV or more, though hardly one in its 6s shell. That near the valence-band top, and at so high a charge, (+3/+2) may not lie in the gap at all, given the error of the correction for the cell's size.", "The charge +1 is stable by only 0.08 eV, which is within this method's error, so it may not be stable at all. HSE06 often makes so wide a gap too narrow, by a few tenths of an eV or, in the widest, by over 2 eV, so levels may lie further from one edge or both than is given, and one just inside the true gap may be missed."], "on DD-RSH-CAM": ["Our DFT code then relaxed the perfect cell and eight of the defect's structures in DD-RSH-CAM, on the same lattice but without dispersion forces. The perfect cell's atoms moved by up to 0.01 Å, which gained 0.00 eV, and the defect's structures were given the same moves beforehand. The valence-band top and the gap of 3.36 eV are DD-RSH-CAM's by our DFT code for the crystal's own cell, whose atoms were relaxed likewise, but on a k-mesh and with its symmetry kept. That narrowed the gap by 0.01 eV. DD-RSH-CAM's share of exact exchange falls from 100% at short range to 18% at long range, which is the inverse of the crystal's electronic permittivity, and is half way between at 0.4 Å.", "At each structure's end our DFT code searched for a lower electronic state, with the net spin free. The atoms were held in that search, so it can miss a state that is lower only once they have moved. For the states that count it found none more than 0.03 eV lower.", "With r²SCAN+rVV10, VASP also relaxed the states that are stable or nearly so in a larger supercell, of 96 atoms whose images lie 15.8 Å apart, and corrected them likewise. That changed their energies by +0.03 eV at +4, +0.06 eV at +3, +0.07 eV at +2, 0.00 eV at +1, 0.00 eV at 0 and 0.00 eV at −1. DD-RSH-CAM wasn't run in that cell, and its energies at those charges are given the same changes. Any other charge takes the change of the nearest one that was repeated.", "As the Fermi level rises through the gap, the defect's charge goes from +3 to +2, then +1, then 0, then −1. (+3/+2) lies 0.41 eV above the valence-band top and 2.94 eV below the conduction-band bottom. (+2/+1) lies 0.66 eV above the valence-band top and 2.70 eV below the conduction-band bottom. (+1/0) lies 0.84 eV above the valence-band top and 2.51 eV below the conduction-band bottom. (0/−1) lies 1.43 eV above the valence-band top and 1.93 eV below the conduction-band bottom.", "Counting from the valence-band top, the study from r²SCAN+rVV10's energies, in HSE06's gap of 2.8 eV, has (+3/+2) at 0.05 eV; (+2/+1) at 0.20 eV; (+1/0) at 0.60 eV; (0/−1) at 1.20 eV.", "At a charge of −1, it has 3 Mg at 2.75 Å and 1 Cd at 2.77 Å, where Te had 3 Mg at 2.78 Å and 1 Cd at 2.84 Å. At a charge of 0, with one unpaired electron and 60% of the atoms' spin on one Bi, it has 3 Mg at 2.83 to 3.00 Å and 1 Cd at 2.84 Å, where Te had 3 Mg at 2.78 Å and 1 Cd at 2.84 Å. At a charge of +1, with two unpaired electrons and 61% of the atoms' spin on one Bi, it has 3 Mg at 2.92 to 3.19 Å and 1 Cd at 3.19 Å, where Te had 3 Mg at 2.78 Å and 1 Cd at 2.84 Å. At a charge of +2, with one unpaired electron and 63% of the atoms' spin on one Bi, it has 3 Mg at 2.95 to 3.16 Å and 1 Te at 2.95 Å, where Te had 3 Mg at 2.78 Å and 1 Cd at 2.84 Å (of which 1 Cd is now 4.50 Å away), and lies 1.0 Å off the site. At a charge of +3, it has 2 Te at 2.96 Å and 2 Mg at 3.06 to 3.39 Å, where Te had 3 Mg at 2.78 Å and 1 Cd at 2.84 Å (of which 1 Mg is now 3.62 Å away and 1 Cd is now 4.93 Å away), and lies 1.5 Å off the site, and 2 Mg atoms have moved 1.1 to 1.2 Å away from the defect's site.", "At a charge of +5 it can rearrange, but the best such structure that was found misses being stable by 0.01 eV where it comes nearest: it has 3 Te at 2.90 Å, where Te had 3 Mg at 2.78 Å and 1 Cd at 2.84 Å (of which 3 Mg are now 3.85 to 4.00 Å away and 1 Cd is now 5.43 Å away), and lies 2.0 Å off the site, and one Mg atom has moved 1.6 Å away from the defect's site.", "The defect's own relaxation in DD-RSH-CAM gained 0.02 eV at +5, 0.05 eV at +4, 0.04 eV at +3, 0.03 eV at +2, 0.03 eV at +1, 0.01 eV at 0 and 0.00 eV at −1.", "At a charge of 0 the defect can capture an electron from the conduction-band bottom, which frees 1.93 eV. The atoms then move, by 5.4 amu^½ Å in mass-weighted distance, and give 0.48 eV to phonons, so the emission peaks at 1.44 eV. Of that relaxation, 0.10 eV is the correction for the cell's size, mostly for the ions' polarisation beyond it. The motion and its forces are only those within the cell. By the forces that set off that motion, the phonons' mean energy is 25 meV, and so the Huang–Rhys factor is 19. That makes the band 0.26 eV wide at half its height in the cold, and 0.39 eV at 300 K. The two states' parabolas cross 1.1 eV up, which is the classical barrier to capture without light. Any error in DD-RSH-CAM's gap passes into these energies. Stiff modes rule the phonons' mean energy, so the Huang–Rhys factor is a lower bound. This hybrid's light, as it's calculated here, wasn't checked against measurement.", "Spin–orbit coupling is left out, and could move a level in the 6p shell of Bi by half an eV or more, though hardly one in its 6s shell.", "The charge +1 is stable by only 0.09 eV, which is within this method's error, so it may not be stable at all."]}, "run_times": ["HSE06 single point, with a search for lower states, in our DFT code, 2 runs (48 atoms): 160 to 210 s each on 8 vCPUs (AMD EPYC, Intel Xeon).", "HSE06 relaxation, with a search for lower states, in our DFT code, 9 runs (48 atoms): 78 to 1,547 s each on 8 vCPUs (AMD EPYC, Intel Xeon).", "HSE06 band edges of the host in our DFT code (8 atoms): 6 s on 16 vCPUs (AMD EPYC).", "HSE06 relaxation of the host's own cell in our DFT code (8 atoms): 12 s on 8 vCPUs (Intel Xeon).", "HSE06 band edges of the host in our DFT code (8 atoms): 13 s on 8 vCPUs (Intel Xeon).", "DD-RSH-CAM single point, with a search for lower states, in our DFT code, 2 runs (48 atoms): 154 to 216 s each on 8 vCPUs (AMD EPYC, Intel Xeon).", "DD-RSH-CAM relaxation, with a search for lower states, in our DFT code, 9 runs (48 atoms): 153 to 1,935 s each on 8 vCPUs (AMD EPYC, Intel Xeon).", "DD-RSH-CAM band edges of the host in our DFT code (8 atoms): 9 s on 16 vCPUs (AMD EPYC).", "DD-RSH-CAM relaxation of the host's own cell in our DFT code (8 atoms): 51 s on 8 vCPUs (Intel Xeon).", "DD-RSH-CAM band edges of the host in our DFT code (8 atoms): 52 s on 8 vCPUs (Intel Xeon).", "HSE06 single point of a reference in our DFT code, 2 runs (2 to 3 atoms): 16 to 22 s each on 8 vCPUs (AMD EPYC).", "r²SCAN+rVV10 single point, with a search for lower states, in our DFT code, 6 runs (48 atoms): 76 to 187 s each on 8 vCPUs (AMD EPYC, Intel Xeon).", "r²SCAN+rVV10 single point of a reference in our DFT code, 2 runs (2 to 3 atoms): 4 to 12 s each on 8 vCPUs (AMD EPYC).", "G₀W₀ of the host in our DFT code (8 atoms): 9 s on 16 vCPUs (AMD EPYC).", "G₀W₀ of a doped supercell in our DFT code, 2 runs (48 atoms): 176 to 746 s each on 16 vCPUs (Intel Xeon)."]}